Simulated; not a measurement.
{"formula": "PtInF7", "space_group": "P2_1/c", "property": "band gap", "method": {"name": "HSE06, without phonons or spin–orbit coupling, but for the values that name the coupling", "program": "dft", "known_error": "We have no test on such crystals, and in our tests on nine compounds of Pd, Pt or Ir without moments, none an oxide, fluoride or chloride, HSE06 missed the measured gap by 0.3 eV on average, either way."}, "notes": ["If this gap lies between the filled and the empty d levels of Pt, excitations within that shell can absorb light far below it.", "HSE06's band edges were sought on its k-mesh, at points where the ground state's bands lie at or near their edges, and where its own levels pointed to a narrower gap. So a place that symmetry doesn't fix is usually taken from those bands, and is only rough.", "The change that spin–orbit coupling makes to the gap is from HSE06 made self-consistent with it.", "HSE06's band edges weren't searched for again with the coupling, so its gap with that may really be narrower.", "Coordinates of k are in the reciprocal axes of the conventional cell."], "caution": "The crystal's structure or ground state is in some doubt; see the notes after the results.", "structure": {"cell": {"a": 8.409, "b": 5.256, "c": 11.623, "beta": 116.78}, "sites": [["Pt", "4e", 0.2293, 0.2326, 0.4571], ["In", "4e", 0.316, 0.7309, 0.2385], ["F", "4e", 0.0285, 0.6921, 0.1347], ["F", "4e", 0.202, 0.0765, 0.0886], ["F", "4e", 0.2081, 0.5417, 0.3598], ["F", "4e", 0.2459, 0.5878, 0.0454], ["F", "4e", 0.241, 0.0484, 0.315], ["F", "4e", 0.4654, 0.1035, 0.7708], ["F", "4e", 0.4856, 0.2545, 0.5474]], "relaxed_in": "r²SCAN", "starting_structure": "a guess, made by putting other elements into another crystal's structure, and relaxing or resizing it with learned potentials"}, "values": {"band_gap_eV": 3.81, "gap_type": "direct", "valence_top_at": "near k = (0.5, 0.46, 0.01)", "conduction_bottom_at": "near k = (0.5, 0.46, 0.01)", "least_direct_gap_eV": 3.81, "band_gap_with_spin_orbit_eV": 3.66, "least_direct_gap_with_spin_orbit_eV": 3.66}, "ground_state": {"method": "r²SCAN", "program": "dft", "energy_above_hull_meV_per_atom": 0, "band_gap_eV": 2.23, "band_gap_with_spin_orbit_eV": 2.08, "magnetic_order": "none"}, "notes_on_the_results": {"notes": ["The remaining notes are on the crystal's structure and ground state.", "The ground state's band edges weren't searched for again with spin–orbit coupling, so its gap with that may be too wide."]}, "run_times": {"this_property": ["HSE06 single point with band energies (36 atoms, 30 k-points, bands at 9 k-points): 51 s on 32 vCPUs (AMD EPYC).", "HSE06 single point with band energies (36 atoms, 12 k-points, bands at 3 k-points): 39 s on 16 vCPUs (AMD EPYC).", "HSE06+SOC single point with band energies (36 atoms, 12 k-points, bands at 3 k-points): 3.5 min on 32 vCPUs (AMD EPYC).", "Together these used 2.5 vCPU-hours."]}}